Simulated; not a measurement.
{"formula": "GdFe3(BO3)4", "space_group": "R32", "property": "relaxed structure and ground state", "method": {"name": "optB86b-vdW", "program": "VASP 6.6.1", "in_general": "The crystal is relaxed with density functional theory in VASP, a plane-wave PAW code, using optB86b-vdW, a nonlocal van der Waals functional, with spin. DFT starts from a learned potential's guess (PET-MAD or PET-OMat) where that lies near the starting structure, and from the starting structure too where the guess goes far. A few collinear magnetic orders are tried wherever a moment survives, and the relaxation keeps the starting symmetry unless such an order lowers it. All this is at 0 K, for perfectly ordered crystals, without zero-point energy, spin–orbit coupling or a Hubbard U. VASP gives the energies, forces and stresses, and our own optimiser moves the atoms and the cell, with the stress corrected for the finite cutoff.", "caveats": ["This functional's exchange is a GGA's, which makes a magnetic insulator's gap far too narrow, or closes it. In our test rev-vdW-DF2 gave NiCl₂ 1.0 eV, where HSE06 gave 4.2."]}, "notes": ["This functional's exchange is a GGA's, which makes a magnetic insulator's gap far too narrow, or closes it. In our test rev-vdW-DF2 gave NiCl₂ 1.0 eV, where HSE06 gave 4.2."], "values": {"volume_Å3_per_atom": 10.09, "density_g_per_cm3": 4.61, "band_gap_eV": 1.01, "least_direct_gap_eV": 1.04, "magnetic_order": "antiferromagnetic", "net_spin_moment_μB_per_formula_unit": 0.0, "largest_atomic_spin_moment_μB": 6.82}, "structure": {"cell": {"a": 9.606, "c": 7.578}, "sites": [["Gd", "3a", 0, 0, 0], ["Fe", "9d", 0.5485, 0, 0], ["B", "3b", 0, 0, 0.5], ["B", "9e", 0.4492, 0, 0.5], ["O", "9e", 0.5929, 0, 0.5], ["O", "9e", 0.8559, 0, 0.5], ["O", "18f", 0.0239, 0.2108, 0.1825]], "relaxed_in": "optB86b-vdW", "starting_structure": "a measured one from the Crystallography Open Database", "before_relaxation": {"space_group": "R32", "cell": {"a": 9.52, "c": 7.544}, "sites": [["Gd", "3a", 0, 0, 0], ["Fe", "9d", 0.5499, 0, 0], ["B", "3b", 0, 0, 0.5], ["B", "9e", 0.4474, 0, 0.5], ["O", "9e", 0.5913, 0, 0.5], ["O", "9e", 0.8558, 0, 0.5], ["O", "18f", 0.0254, 0.2125, 0.1824]]}}, "measured": ["Measured at 297 K: a = 9.520 Å and c = 7.544 Å (Klimin et al., Acta Crystallographica B, 2005; COD 2100206). The relaxed volume is 2.3% larger. In the measured cell, the relaxed fractional coordinates put every atom within 0.02 Å of its measured place."], "notes_on_the_results": {"notes": ["Relaxed GdFe₃(BO₃)₄: space group R32, 20 atoms in the primitive cell, 10.09 Å³ per atom, 4.61 g/cm³", "Neighbours: Gd has 6 O at 2.37 Å [distorted GdO₆ trigonal prism; 6 more O at 3.18 Å]. Fe has 6 O (2 at 1.98, 2 at 2.03 and 2 at 2.05 Å) [FeO₆ octahedron, angles 77 to 102°]. B1 and B2 have 3 O at 1.38 Å. O1 and O2 have 1 B at 1.38 Å and 2 Fe at 2.03 to 2.05 Å. O3 has 1 B at 1.38 Å, 1 Fe at 1.98 Å (B–O–Fe 131°) and 1 Gd at 2.37 Å. The shortest Fe–Fe distance is 3.20 Å and Gd–Fe 3.78 Å.", "Elemental Fe couldn't be calculated in optB86b-vdW, so there is no formation energy.", "Magnetism: antiferromagnetic, with no net moment. Fe spins are opposed in all of the Fe–Fe pairs at 3.20 Å and in all at 4.38 Å. Gd spins are opposed in all of the Gd–Gd pairs at 6.09 Å and in none at 7.50 Å. The spins form alternating (001) layers, 2.5 Å apart. The moments within atomic spheres, whose radii are about 0.4 of each atom's shortest bond and so grow with it, are Gd ±6.82, Fe ±3.77, O3 ±0.08 μB.", "This is the lowest state found from ten collinear starts. On the structure relaxed from parallel spins, rougher runs with fewer k-points give the states these energies in meV per Gd or Fe atom, by the share of pairs that are opposed: this order (all of Fe–Fe at 3.19 Å, all at 4.40 Å and all of Fe–Gd at 3.78 Å), −64; all of Fe–Fe at 3.19 Å, all at 4.40 Å and none of Fe–Gd at 3.78 Å, −61; all of Fe–Fe at 3.19 Å, 1/3 at 4.40 Å and 2/3 of Fe–Gd at 3.78 Å, −58; Fe opposed to Gd (none of Fe–Fe at 3.19 Å, none at 4.40 Å and all of Fe–Gd at 3.78 Å), −4.3; parallel, 0. With each relaxed and with the full k-points, this state lies 64 meV per Gd or Fe atom below parallel spins. The list leaves out further states, from −51 up.", "Band gap (optB86b-vdW): 1.01 eV, indirect. The least direct gap is 1.04 eV. That is in the zone of the magnetic cell, which is twice as large as the crystal's primitive cell and folds its bands."]}, "run_times": {"this_calculation": ["VASP, optB86b-vdW single point, 15 runs (spin-polarised): from 8.3 min (20 atoms, 4×4×4 k-mesh, light settings) to 62 min (40 atoms, 50 k-points) on 32 vCPUs, summing to 6.1 h.", "The learned potential PET-OMat, finite-difference Hessian to precondition DFT's relaxation, 2 runs: 10 s (40 atoms) and 11 s (20 atoms) on 4 vCPUs (AMD EPYC).", "VASP, optB86b-vdW relaxation, 2 runs (spin-polarised): 18 min (20 atoms, 54 k-points, 4 steps) and 46 min (40 atoms, 3×3×3 k-mesh, 5 steps) on 32 vCPUs.", "VASP, optB86b-vdW single point with band energies (40 atoms, 50 k-points, bands at 109 k-points, spin-polarised): 1.8 h on 32 vCPUs (AMD EPYC).", "Together these used 287 vCPU-hours."]}}